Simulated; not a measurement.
{"formula": "ScHf3P4", "space_group": "P2/c", "property": "relaxed structure and formation energy", "method": {"name": "r²SCAN", "program": "dft", "known_error": "On compounds other than oxides and halides in our tests, it missed measured formation enthalpies by 0.06 eV per atom and volumes by 1.6% on average. Its competing phases and elements may have used any of our builds. Put on one zero, their energies agreed within 0.13 meV per atom in nine of ten, but about one magnetic run in fifty ended in another state."}, "notes": ["A learned potential took the relaxation's first steps, and DFT finished it. No distortion of lower symmetry was looked for, except any that an order of spins or orbitals brings, so the crystal may be unstable against one.", "The values with spin–orbit coupling rest on a further run, with no atom moved. All the others leave it out.", "The hull is built from a list of measured and predicted phases of these elements, in the same method. Most of those were relaxed by a learned potential and then loosely by DFT, which in a few left the potential's cell as it was.", "In our tests the cohesive energies of 22 transition metals missed by 0.4 eV per atom on average, and a compound carries its elements' errors in proportion.", "The states at the Fermi level are averaged over about 0.1 eV.", "A label such as Hf1 counts that element's sites, in the structure's order.", "The formation energy is relative to hcp Sc (ferromagnetic in r²SCAN, unlike the real metal; the moments lower that metal by about 40 meV per Sc atom), hcp Hf and black P (measured enthalpies usually start from red P or else from white P, which lies higher).", "Our list of phases has no other structure of this formula, so none was compared."], "structure": {"cell": {"a": 6.421, "b": 7.414, "c": 6.411, "beta": 109.35}, "sites": [["Sc", "2e", 0, 0.125, 0.25], ["Hf", "2e", 0, 0.624, 0.25], ["Hf", "2f", 0.5, 0.3762, 0.25], ["Hf", "2f", 0.5, 0.8736, 0.25], ["P", "4g", 0.2511, 0.1256, 0.0007], ["P", "4g", 0.2505, 0.3751, 0.4998]], "relaxed_in": "r²SCAN", "before_relaxation": {"source": "a calculated one from the Alexandria database", "space_group": "P2/c", "cell": {"a": 6.438, "b": 7.395, "c": 6.431, "beta": 109.22}, "sites": [["Sc", "2e", 0, 0.1246, 0.25], ["Hf", "2e", 0, 0.6247, 0.25], ["Hf", "2f", 0.5, 0.3756, 0.25], ["Hf", "2f", 0.5, 0.8745, 0.25], ["P", "4g", 0.2504, 0.1255, 0.0007], ["P", "4g", 0.2503, 0.375, 0.4996]]}}, "values": {"formation_energy_eV_per_atom": -1.474, "energy_above_hull_meV_per_atom": 36, "cohesive_energy_eV_per_atom": 6.06, "band_gap_eV": 0.0, "states_at_fermi_level_per_eV_per_atom": 0.35, "unenhanced_sommerfeld_coefficient_mJ_per_K2_per_mol_of_atoms": 0.81, "density_g_per_cm3": 8.12, "volume_Å3_per_atom": 18.0, "magnetic_order": "none", "formation_energy_with_spin_orbit_eV_per_atom": -1.471, "band_gap_with_spin_orbit_eV": 0.0, "states_at_fermi_level_with_spin_orbit_per_eV_per_atom": 0.34, "dimensions_of_bonding": 3, "is_polar": false, "nearest_neighbours_Å": {"Hf–P": 2.61, "Sc–P": 2.62}, "neighbours": {"Sc": "6 P (4 at 2.62 and 2 at 2.63 Å), 10 Hf (1 at 3.70 and 9 at 3.71 Å) and 2 Sc at 3.70 Å [ScP₆ octahedron]", "Hf1": "6 P (4 at 2.62 and 2 at 2.63 Å), 8 Hf (4 at 3.70 and 4 at 3.71 Å) and 4 Sc (1 at 3.70 and 3 at 3.71 Å) [HfP₆ octahedron]", "Hf2": "6 P (4 at 2.61 and 2 at 2.62 Å), 10 Hf at 3.69 to 3.73 Å and 2 Sc at 3.71 Å [HfP₆ octahedron]", "Hf3": "6 P (4 at 2.61 and 2 at 2.63 Å), 8 Hf at 3.69 to 3.73 Å and 4 Sc at 3.71 Å [HfP₆ octahedron]", "P1": "4 Hf (1 at 2.61, 1 at 2.62 and 2 at 2.63 Å) and 2 Sc at 2.62 and 2.63 Å", "P2": "5 Hf (3 at 2.61 and 2 at 2.62 Å) and 1 Sc at 2.62 Å"}, "lowest_mixture_of_other_formulas": [{"formula": "HfP", "space_group": "P6_3/mmc", "share_of_atoms": 0.625, "formation_energy_eV_per_atom": -1.437, "structure_is_from": "the Materials Project"}, {"formula": "Sc2HfP3", "space_group": "C2/m", "share_of_atoms": 0.375, "formation_energy_eV_per_atom": -1.633, "structure_is_from": "Alexandria"}], "energy_above_that_mixture_meV_per_atom": 36}, "notes_on_the_results": {"notes": ["Through its 6 P, Sc shares edges with 2 Sc and 10 Hf, and corners with 6 Hf. Through its 6 P, Hf1 shares edges with 4 Sc and 8 Hf, and corners with 6 Hf (Hf–P–Hf 180°). Through its 6 P, Hf2 shares edges with 2 Sc and 10 Hf, and corners with 4 Sc and 2 Hf (Hf–P–Hf 180°). Through its 6 P, Hf3 shares edges with 4 Sc and 8 Hf, and corners with 2 Sc and 4 Hf (Hf–P–Hf 180°).", "No lower state came from starting with parallel spins."]}, "run_times": {"relaxation_and_ground_state": ["The learned potential PET-MAD, first guess at the structure, which DFT may not use (16 atoms): 14 s on 4 vCPUs (AMD EPYC).", "r²SCAN single point, 2 runs (16 atoms): 21 s (120 k-points, light settings) and 22 s (36 k-points, spin-polarised) on 4 vCPUs (AMD EPYC).", "r²SCAN single point, 3 runs (16 atoms): from 13 s (120 k-points, spin-polarised, light settings) to 19 s (300 k-points) on 16 vCPUs (AMD EPYC), summing to 46 s.", "r²SCAN relaxation, 2 runs (16 atoms, 4 steps): 16 s (128 k-points) and 27 s (300 k-points) on 16 vCPUs (AMD EPYC).", "r²SCAN single point with band energies (16 atoms, 160 k-points, bands at 256 k-points): 31 s on 16 vCPUs (AMD EPYC).", "r²SCAN single point with density of states (16 atoms, 72 k-points, 576-point k-mesh for the density of states): 21 s on 16 vCPUs (AMD EPYC).", "r²SCAN+SOC single point with density of states (16 atoms, 72 k-points, 576-point k-mesh for the density of states): 82 s on 16 vCPUs (AMD EPYC).", "Together these used 63 vCPU-minutes."]}}